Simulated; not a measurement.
{"formula": "Ba2AgCuSe2F2", "space_group": "P-4m2", "property": "orbital make-up of the electronic states", "method": {"name": "r²SCAN, with Löwdin's projections of the states", "program": "our DFT code", "known_error": "In our tests on 61 crystals, our DFT code and VASP agreed within 0.05 eV on a centre and 1 point on a share nine times in ten, but another choice of orbitals often changes a share by 10 to 60% of itself, and typically moves a centre by 0.1 eV, or by 0.3 for an early metal's d and 0.7 for a metal's p."}, "notes": ["Our DFT code projects the states on free atoms' orbitals, made orthogonal by Löwdin's method, and our own script averages over energy, so counts and shares are approximate.", "A shell's centre is the mean energy of the middle 80% of its filled states, over all its element's atoms, and its marks are the means around their 10% and 90% points. Its count includes its share of the bonds, so a formally empty shell has one too.", "What a shell has below the lowest energy that is counted, as in the 2s bands of N, O and F, is left out, so its count can be short.", "Energies are from the valence-band top, and states are counted down to −12 eV, or −17 for Ba 5p. A shell may have gaps between its marks, so its centre is a mean and needn't be a level. Weight in a distant band can pull a mark far out, and the centre too.", "The shares of the highest filled and the lowest empty state are means over any states that are degenerate with them. Those within 0.3 eV can differ, since a flatter band nearby can outweigh that state.", "The empty d shell of Ba is projected on for the shares, and not for the counts.", "The d shell of Ba is wide enough to take in part of the neighbours' states, so its weight in the filled states can be too high.", "These states are calculated without spin–orbit coupling, which would split Ba 5p and Se 4p.", "The remaining notes are on the crystal's structure and ground state.", "r²SCAN puts Cu's and Ag's filled d levels too high, so such a compound's gap is typically 0.6 to 1.1 eV too narrow, and can close."], "caution": "Some of these results are doubtful; see the notes after them.", "values": {"filled_shells": {"Ag 4d": {"electrons_per_atom": 9.8, "centre_eV": -4.0, "lower_mark_eV": -4.8, "upper_mark_eV": -1.9}, "Ba 5p": {"electrons_per_atom": 6.0, "centre_eV": -12.81, "lower_mark_eV": -13.4, "upper_mark_eV": -11.7}, "Cu 3d": {"electrons_per_atom": 9.9, "centre_eV": -1.41, "lower_mark_eV": -2.6, "upper_mark_eV": -0.6}, "Se 4p": {"electrons_per_atom": 5.1, "centre_eV": -2.77, "lower_mark_eV": -4.8, "upper_mark_eV": -0.6}, "F 2p": {"electrons_per_atom": 5.7, "centre_eV": -5.35, "lower_mark_eV": -5.7, "upper_mark_eV": -4.9}}, "shares_within_0.3_eV_of_the_valence_band_top_percent": {"Se 4p": 50, "Cu 3d": 35, "Ag 4d": 8, "Ba 5d": 4, "the rest": 2}, "shares_within_0.3_eV_of_the_conduction_band_bottom_percent": {"Se 4p": 17, "Ba 5d": 4, "F 2p": 1, "the rest": 78}, "shares_of_the_highest_filled_state_percent": {"Se 4p": 56, "Cu 3d": 31, "Ag 4d": 9, "Ba 5d": 2, "the rest": 1}, "shares_of_the_lowest_empty_state_percent": {"Se 4p": 14, "Ba 5d": 2, "the rest": 84}}, "structure": {"cell": {"a": 4.302, "c": 9.312}, "sites": [["Ag", "1a", 0, 0, 0], ["Ba", "2g", 0, 0.5, 0.3354], ["Cu", "1b", 0.5, 0.5, 0], ["Se", "2g", 0, 0.5, 0.8316], ["F", "1c", 0.5, 0.5, 0.5], ["F", "1d", 0, 0, 0.5]], "relaxed_in": "r²SCAN", "starting_structure": "a calculated one from the Open Quantum Materials Database"}, "ground_state": {"method": "r²SCAN", "program": "our DFT code", "energy_above_hull_meV_per_atom": 27, "magnetic_order": "none"}, "notes_on_the_results": {"notes": ["The highest energy at which Ba 5p holds most of the states is −12.21 eV, and the next band begins 6.35 eV above that.", "The rest of the states lies in shells that aren't named, such as most elements' outer s, or in no orbital, as between the atoms. At the conduction-band bottom it is so large that the named shells are a poor description. Most metals' empty p shells aren't projected on, so their neighbours' counts and shares take in part of that weight."]}, "run_times": {"this_property": ["Our DFT code, r²SCAN single point with density of states, 2 runs (8 atoms, 108 k-points, 1,014-point k-mesh for the density of states): 16 s each on 16 vCPUs (AMD EPYC).", "Of these, the runs added for the analysis of the shells (methods run: r²SCAN) used 4.3 vCPU-minutes.", "Of these, the runs added for the analysis of the band edges (methods run: r²SCAN) used 4.3 vCPU-minutes.", "A calculation may also rest on runs that weren't added for it."]}}